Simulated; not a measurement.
{"formula": "Zr2Pd2AlBi", "space_group": "I-42d", "property": "Seebeck coefficient against doping and temperature", "of": {"carriers": "electrons"}, "method": {"name": "Boltzmann equation at a constant relaxation time, on r²SCAN's bands with spin–orbit coupling", "program": "The DFT code and BoltzTraP2 26.3.1", "known_error": "In our tests on 18 doped crystals with gaps under 1 eV in r²SCAN, it missed 76 measured coefficients by 24 μV/K in the median, and nine in ten by under 100."}, "notes": ["BoltzTraP2 interpolated the bands from 161 k-points that symmetry leaves distinct, and misses further points near the edges by about 4 meV.", "In an intermetallic compound of a transition metal, HSE06 can make the gap far too wide.", "The undoped values hang on the gap, and the coefficient above all on the assumption that electrons and holes have the same relaxation time. At 300 K they hold only for a perfect crystal, since a real one's defects can outnumber so few carriers. At 300 K the coefficient can be tens of μV/K off, since the sums count no state over 18 kT from the Fermi level.", "Each mass is that of one parabolic band with as many electrons and the same conductivity or Seebeck coefficient. Those are of the electrons alone, and count the undoped crystal's own among them.", "The values without an axis are for grains of all orientations side by side.", "While one sign of carrier conducts, the coefficient depends on how the relaxation time changes with energy, and not on its length. The second set of values has scattering in proportion to the density of states, which in doped crystals missed measurements by more, nearly always falling short, and sometimes had the wrong sign.", "The highest power factor is sought among the dopings of 10¹⁷ to 10²¹ per cm³ that give the coefficient the carriers' own sign, and leave the Fermi level within 0.5 eV of the gap.", "Doping only moves the Fermi level in the static crystal's bands, which is crude at 10²¹ per cm³. Phonon drag and polarons are left out, and whether the crystal can be so doped or so heated isn't calculated.", "The remaining notes are on the crystal's structure and ground state.", "In an intermetallic compound, boride, carbide or silicide of a transition metal, the gap in r²SCAN can be too wide as well as too narrow."], "caution": "Some of these results are doubtful; see the notes after them.", "values": {"net_doping_per_cm3": [1e+18, 1e+19, 1e+20, 1e+21], "seebeck_coefficient_microvolt_per_K": {"300 K": [-509, -317, -164, -47], "600 K": [-455, -434, -250, -94], "900 K": [-221, -315, -299, -132]}, "seebeck_coefficient_with_scattering_by_density_of_states_microvolt_per_K": {"300 K": [-408, -214, -70, -26], "600 K": [-473, -334, -160, -53], "900 K": [-332, -333, -220, -80]}, "seebeck_coefficient_by_axis_microvolt_per_K": {"a": {"300 K": [-497, -305, -154, -52], "600 K": [-447, -430, -248, -99], "900 K": [-210, -309, -301, -136]}, "c": {"300 K": [-552, -362, -191, -35], "600 K": [-480, -447, -254, -81], "900 K": [-253, -332, -294, -120]}}, "conductivity_over_relaxation_time_1e18_per_ohm_m_s": {"300 K": [0.04, 0.4, 3.9, 32], "600 K": [0.058, 0.37, 3.6, 31], "900 K": [0.51, 0.65, 3.4, 29]}, "conductivity_over_relaxation_time_by_axis_1e18_per_ohm_m_s": {"a": {"300 K": [0.048, 0.47, 4.3, 35], "600 K": [0.064, 0.41, 3.9, 34], "900 K": [0.56, 0.71, 3.6, 32]}, "c": {"300 K": [0.025, 0.26, 3.1, 26], "600 K": [0.046, 0.3, 3.0, 25], "900 K": [0.4, 0.52, 2.8, 23]}}, "undoped_seebeck_coefficient_microvolt_per_K": {"300 K": -428, "600 K": -252, "900 K": -207}, "undoped_seebeck_coefficient_with_scattering_by_density_of_states_microvolt_per_K": {"300 K": -903, "600 K": -464, "900 K": -330}, "undoped_seebeck_coefficient_by_axis_microvolt_per_K": {"a": {"300 K": -472, "600 K": -239, "900 K": -195}, "c": {"300 K": -280, "600 K": -290, "900 K": -240}}, "undoped_conductivity_over_relaxation_time_1e18_per_ohm_m_s": {"300 K": 4.4e-05, "600 K": 0.04, "900 K": 0.49}, "undoped_conductivity_over_relaxation_time_by_axis_1e18_per_ohm_m_s": {"a": {"300 K": 5e-05, "600 K": 0.044, "900 K": 0.55}, "c": {"300 K": 3e-05, "600 K": 0.031, "900 K": 0.39}}, "undoped_carriers_of_each_sign_per_cm3": {"300 K": 770000000000000.0, "600 K": 7.7e+17, "900 K": 1.1e+19}, "fermi_level_above_the_conduction_band_bottom_eV": {"300 K": [-0.08, -0.02, 0.07, 0.23], "600 K": [-0.21, -0.11, 0.02, 0.22], "900 K": [-0.22, -0.19, -0.05, 0.2]}, "conductivity_mass_in_electron_masses": {"300 K": [0.7, 0.7, 0.72, 0.89], "600 K": [0.76, 0.77, 0.78, 0.92], "900 K": [0.84, 0.84, 0.85, 0.96]}, "seebeck_mass_in_electron_masses": {"300 K": [1.1, 1.2, 1.5, 1.6], "600 K": [1.5, 1.5, 1.6, 1.7], "900 K": [1.6, 1.6, 1.6, 1.7]}, "highest_power_factor_over_relaxation_time_1e10_W_per_m_K2_s": {"300 K": 12, "600 K": 30, "900 K": 51}, "doping_at_that_power_factor_per_cm3": {"300 K": 2e+20, "600 K": 4e+20, "900 K": 8e+20}, "seebeck_coefficient_at_that_power_factor_microvolt_per_K": {"300 K": -119, "600 K": -144, "900 K": -144}, "gap_of_these_bands_eV": 0.58}, "structure": {"cell": {"a": 6.343, "c": 12.669}, "sites": [["Zr", "8c", 0, 0, 0.2448], ["Pd", "8d", 0.2329, 0.25, 0.125], ["Al", "4a", 0, 0, 0], ["Bi", "4b", 0, 0, 0.5]], "relaxed_in": "r²SCAN", "starting_structure": "a calculated one from the Open Quantum Materials Database"}, "ground_state": {"method": "r²SCAN", "program": "dft", "energy_above_hull_meV_per_atom": 13, "magnetic_order": "none"}, "notes_on_the_results": {"notes": ["The undoped crystal's own electrons and holes change the coefficient by 10 μV/K or more up to 10¹⁸ per cm³ at 600 K and up to 10¹⁹ at 900 K, and the second set's often at heavier doping and lower temperature too. Those values hang on the gap, and on giving electrons and holes the same relaxation time. HSE06 gives these bands a gap of 0.68 eV.", "The bands have a gap of 0.58 eV, against a gap of 0.61 eV without spin–orbit coupling.", "Within 0.3 eV of their bottom, the conduction bands have minima at Γ (one valley), at a point near k = (0.11, 0, 1) (4 valleys, in one spin–orbit branch, 0.06 eV higher), at the zone-boundary point k = (0, 0, 1) (one valley, shared by 3 bands of one spin, 0.07 eV higher) and at a point near k = (0, 0, 0.69) (2 valleys, 0.30 eV higher). Here k is in the reciprocal axes of the conventional cell. Valleys with a barrier of under 15 meV between them count as one. Where the coupling parts the spins, a valley that is named for a point may lie beside it."]}, "run_times": {"this_property": ["r²SCAN+SOC single point with band energies, 3 runs (12 atoms, 75 k-points): from 33 s (bands at 20 k-points) to 77 s (bands at 83 k-points) on 16 vCPUs (Intel Xeon), summing to 3.1 min.", "BoltzTraP2, band interpolation and Boltzmann transport (12 atoms, 26 bands, 161 irreducible k-points): 7 s on 4 vCPUs (AMD EPYC).", "BoltzTraP2, band interpolation and search for valleys (12 atoms, 26 bands, 161 irreducible k-points): 3 s on 4 vCPUs (AMD EPYC).", "Together these used 51 vCPU-minutes."]}}